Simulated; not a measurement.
{"formula": "BaOs2O8", "space_group": "C2/m", "property": "Bader charges", "method": {"name": "r²SCAN+rVV10, with Bader's analysis of the density", "program": "our DFT code", "known_error": "In our tests on over 100 crystals, our DFT code's and VASP's mean charges of an element differed by 0.01 e in the median, and by about 0.3 e at most, in perchlorates, where our DFT code's match a calculation with all the electrons."}, "notes": ["A Bader charge is not an oxidation state: in a salt it's usually smaller, and in an alloy it also counts how the atoms share the space.", "Our own script averages the atoms' charges, and gives any maximum of the density on a bond between two like atoms of a non-metal or metalloid to those atoms.", "The values leave out spin–orbit coupling.", "The remaining notes are on the crystal's structure and ground state.", "r²SCAN+rVV10 can choose the wrong magnetic order, or give one to a crystal that really has none."], "caution": "The crystal's structure or ground state is in some doubt; see the notes after the results.", "values": {"mean_charges_e": {"Ba": 1.75, "Os": 2.6, "O": -0.87}, "mean_basin_volumes_Å3": {"Ba": 23.6, "Os": 12.6, "O": 15.2}}, "structure": {"cell": {"a": 13.538, "b": 5.701, "c": 4.635, "beta": 108.01}, "sites": [["Ba", "2a", 0, 0, 0], ["Os", "4i", 0.3479, 0, 0.4338], ["O", "4i", 0.2154, 0, 0.2447], ["O", "4i", 0.391, 0, 0.8296], ["O", "8j", 0.1044, 0.2335, 0.6477]], "relaxed_in": "r²SCAN+rVV10", "starting_structure": "a calculated one, made by putting other elements into a structure from the Materials Project or the Crystallography Open Database and relaxing it with the learned potential PET-OMat"}, "ground_state": {"method": "r²SCAN+rVV10", "program": "our DFT code", "energy_above_hull_meV_per_atom": 56, "magnetic_order": "antiferromagnetic"}, "notes_on_the_results": {"notes": ["The remaining notes are on the crystal's structure and ground state.", "The crystal's relaxation began in space group P-3m1 with 11 atoms in the primitive cell, and didn't keep that symmetry.", "In r²SCAN+rVV10, a gap as narrow as this crystal's is often half the real one, or less."]}, "run_times": {"this_property": ["Our DFT code, r²SCAN+rVV10 single point with Bader charges (22 atoms, 108 k-points, spin-polarised): 36 s on 16 vCPUs (Intel Xeon)."]}}